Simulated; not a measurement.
{"formula": "CaBiPuO6", "space_group": "P-31c", "property": "electric field gradients and quadrupole couplings", "method": {"name": "r²SCAN+U (U = 1 eV on Pu)", "program": "dft", "known_error": "In our tests on 74 crystals, none a known magnet or with a U, 83 quadrupole couplings lay typically 10% from the measured ones, but small ones can be far off, and in four salts with nearly degenerate d orbitals Fe's Mössbauer splittings were mostly 1.6 to 3 times too large."}, "notes": ["The gradients are for atoms at rest. Vzz is the tensor's principal value of largest size. A coupling is the size of eQVzz/h, for the isotope's tabulated quadrupole moment Q (Stone, IAEA, INDC(NDS)-0833, 2021, and for Bi arXiv:2503.19488). The gradients are calculated with harder PAW data than usual, which can change the gradients at elements other than Bi by about a tenth.", "Spin–orbit coupling is left out, which can move the gradients at and beside Bi and Pu. In our tests it moved some heavy elements' by next to nothing, and Bi's in Bi₂Se₃ by over half.", "The gradients are those of the magnetic state, whose order, uneven filling of the orbitals or slight distortion can give a site a gradient or an asymmetry that the structure's symmetry forbids. Where it makes a site's atoms differ, the largest is given. An NQR line leaves out the hyperfine field of that order, which would split it.", "The remaining notes are on the crystal's structure and ground state.", "With spin–orbit coupling a gap in r²SCAN+U is usually too narrow, so it needn't be nearer the real one than the gap without.", "r²SCAN+U can choose the wrong magnetic order, or give one to a crystal that really has none."], "caution": "Some of these results are doubtful; see the notes after them.", "structure": {"cell": {"a": 5.814, "c": 9.354}, "sites": [["Ca", "2b", 0, 0, 0], ["Bi", "2c", "1/3", "2/3", 0.25], ["Pu", "2d", "2/3", "1/3", 0.25], ["O", "12i", 0.0427, 0.3761, 0.6336]], "relaxed_in": "r²SCAN+U (U = 1 eV on Pu)", "starting_structure": "a calculated one from the Alexandria database"}, "values": {"sites": {"Ca": {"Vzz_1e21_V_per_m2": 1.72, "asymmetry": 0.0, "isotope": "43Ca", "quadrupole_coupling_size_MHz": 1.7, "highest_NQR_line_MHz": 0.364}, "Bi": {"Vzz_1e21_V_per_m2": 5.69, "asymmetry": 0.0, "Vzz_axis": "along c", "isotope": "209Bi", "quadrupole_coupling_size_MHz": 58.0, "highest_NQR_line_MHz": 9.67}, "Pu": {"Vzz_1e21_V_per_m2": null}, "O": {"Vzz_1e21_V_per_m2": -4.5, "asymmetry": 0.95, "isotope": "17O", "quadrupole_coupling_size_MHz": 2.79, "highest_NQR_line_MHz": 0.744}}}, "ground_state": {"method": "r²SCAN+U", "program": "dft", "energy_above_hull_meV_per_atom": 147, "magnetic_order": "antiferromagnetic", "kind_of_order_is_decided_in_this_method": false}, "notes_on_the_results": {"notes": ["In 10²¹ V/m², Vzz comes out as +16.5 (asymmetry 0.00) at Pu. That isn't given as a value, since the f shell may be partly filled, and this calculation can't be relied on for which of its orbitals are filled.", "By Löwdin's projections, Bi's p orbital along the axis of Vzz holds 0.49 electrons, and the two across it 0.49 each on average. These counts move charge from anions to cations, so they compare only between sites with like neighbours, and to about 0.03 electron. In our tests an imbalance of under 0.2 electron followed the gradient poorly.", "Where the asymmetry is near 1, Vzz's sign and axis say little.", "The remaining notes are on the crystal's structure and ground state.", "The ground state's moments on plutonium are the spins alone, without the orbital moments that spin–orbit coupling brings. The real moments on plutonium, and their order, may be quite different, or they may vanish.", "The magnetic order is undecided, since the lowest states are too close to rank with confidence.", "The electrons with a U may settle in several states, and this is the lowest that a search found in this cell.", "The ground state's band edges weren't searched for again with spin–orbit coupling, so its gap with that may be too wide."]}, "run_times": {"this_property": ["r²SCAN+U single point with electric field gradients (36 atoms, 96 k-points, spin-polarised, 800 eV cutoff): 14 min on 16 vCPUs (Intel Xeon).", "r²SCAN+U single point (36 atoms, 96 k-points, spin-polarised): 3.7 min on 16 vCPUs (Intel Xeon).", "Together these used 4.7 vCPU-hours."]}}